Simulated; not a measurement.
{"formula": "CrNi6Zn", "space_group": "P4/mmm", "property": "plasma frequency and Fermi velocity", "method": {"name": "r²SCAN", "program": "The DFT code and BoltzTraP2 26.3.1", "known_error": "In our tests on 28 metals, its plasma frequencies missed the measured ones by 13% in the median and were mostly too high, most of all in the magnets Fe and FeSn, at 1.7 and 2.6 times the measured."}, "notes": ["BoltzTraP2 interpolated the bands from 1372 irreducible k-points. The sums over the Fermi surface are at 300 K, without spin–orbit coupling. The plasma frequency is Drude's, unscreened. All electrons are taken to have one mean free path λ, which isn't calculated. Correlations that make electrons heavier are left out.", "These are the figures of the magnetic order that is given, and can change much with that order.", "The remaining notes are on the crystal's structure and ground state.", "r²SCAN puts the magnetic metals Cr, Fe and Co too low in energy beside many of their compounds, so one that has been made can seem unstable, most of all where that element is among its competing phases.", "r²SCAN can give a metal moments that are too large, or that the real one lacks, and can choose the wrong order."], "values": {"plasma_frequency_eV": 3.4, "rms_fermi_velocity_1e5_m_per_s": 2.24, "resistivity_times_mean_free_path_1e-16_ohm_m2": 13.0, "lowest_plasma_frequency_eV": 2.62, "highest_plasma_frequency_eV": 3.72, "resistivity_times_mean_free_path_along_best_axis_1e-16_ohm_m2": 10.7, "resistivity_times_mean_free_path_along_worst_axis_1e-16_ohm_m2": 23.0, "spin_polarisation_of_current_percent": 0}, "structure": {"cell": {"a": 3.529, "c": 7.024}, "sites": [["Cr", "1a", 0, 0, 0], ["Ni", "1c", 0.5, 0.5, 0], ["Ni", "1d", 0.5, 0.5, 0.5], ["Ni", "4i", 0, 0.5, 0.2479], ["Zn", "1b", 0, 0, 0.5]], "relaxed_in": "r²SCAN", "starting_structure": "a calculated one from the Alexandria database"}, "ground_state": {"method": "r²SCAN", "program": "dft", "energy_above_hull_meV_per_atom": 2, "magnetic_order": "ferrimagnetic"}, "notes_on_the_results": {"notes": ["The plasma frequency is 3.72 eV in the ab plane and 2.62 along c, with a root mean square of 3.40.", "The resistivity times λ is 10.7 × 10⁻¹⁶ Ω m² in the ab plane and 23.0 along c, with a harmonic mean of 13.0.", "The mean plasma frequency is 2.40 eV for the majority spin and 2.40 eV for the minority spin, which add in squares. In these sums the two spins have 0.91 and 0.06 states per eV and atom, with root-mean-square velocities of 1.63 and 6.48 × 10⁵ m/s. With one relaxation time, the current's spin polarisation is 0%."]}, "run_times": {"this_property": ["r²SCAN single point with band energies, 9 runs (8 atoms, 1,024 k-points, spin-polarised): from 15 s to 28 s (both of those: bands at 457 k-points) on 16 vCPUs (AMD EPYC), summing to 3.4 min.", "BoltzTraP2, band interpolation and Boltzmann transport, 4 runs (8 atoms, 19 bands): from 13 s (93 irreducible k-points) to 25 s (1,372 irreducible k-points) on 4 vCPUs (AMD EPYC), summing to 66 s.", "Together these used 59 vCPU-minutes."]}}